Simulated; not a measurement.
{"series": "Ions by the loss of Me from MMeI2, in the gas", "what_changes": "the central atom, M", "about": "These values are gathered from the members' own records, and the series may have further members that aren't given here. A pair of members is compared in the methods that have both. The methods disagree on it if two put it in opposite orders, each by more than any stated margin, and it's otherwise too close to tell if one is within that margin. Signs are counted likewise. A percentage is null where the mean size is within the margin. Agreement between methods doesn't show that they're right.", "quantities": [{"quantity": "the threshold at 0 K of dissociative attachment, with the electron on what is lost, in eV", "methods_and_checks": ["A threshold is the least energy that an electron has to bring for the parts at rest, with no barrier or resonance calculated, and a negative one means that the step gives out energy. Single points in PySCF, in a triple-zeta basis with diffuse functions (quadruple zeta for CCSD(T)), on ωB97X-D3(BJ) structures, with a shared spin–orbit shift and, unless the value is vertical, zero-point energy. A member may never have been made. Each ion has the lowest form that any start reached. Other isomers weren't searched for, and may lie lower. Thresholds of attachment aren't checked against measurements."], "members": [{"member": "e⁻ + BMeI2 → BI2 + CH3⁻", "ωB97M-V": 4.43, "PBE0-D3(BJ)": 4.35, "r²SCAN-D4": 4.14, "B2GP-PLYP-D3(BJ)": 4.34, "CCSD(T)": 4.25}, {"member": "e⁻ + AlMeI2 → AlI2 + CH3⁻", "ωB97M-V": 3.44, "PBE0-D3(BJ)": 3.34, "r²SCAN-D4": 3.25, "B2GP-PLYP-D3(BJ)": 3.36, "CCSD(T)": 3.36}, {"member": "e⁻ + GaMeI2 → GaI2 + CH3⁻", "ωB97M-V": 2.92, "PBE0-D3(BJ)": 2.95, "r²SCAN-D4": 2.85, "B2GP-PLYP-D3(BJ)": 2.96, "CCSD(T)": 2.96}, {"member": "e⁻ + InMeI2 → InI2 + CH3⁻", "ωB97M-V": 2.49, "PBE0-D3(BJ)": 2.48, "r²SCAN-D4": 2.36, "B2GP-PLYP-D3(BJ)": 2.46, "CCSD(T)": 2.47}, {"member": "e⁻ + SiMeI2 → SiI2 + CH3⁻", "ωB97M-V": 1.99, "PBE0-D3(BJ)": 2.31, "r²SCAN-D4": 2.29, "B2GP-PLYP-D3(BJ)": 2.16, "CCSD(T)": 2.03}, {"member": "e⁻ + GeMeI2 → GeI2 + CH3⁻", "ωB97M-V": 1.37, "PBE0-D3(BJ)": 1.54, "r²SCAN-D4": 1.51, "B2GP-PLYP-D3(BJ)": 1.44, "CCSD(T)": 1.37}, {"member": "e⁻ + SnMeI2 → SnI2 + CH3⁻", "ωB97M-V": 1.09, "PBE0-D3(BJ)": 1.19, "r²SCAN-D4": 1.16, "B2GP-PLYP-D3(BJ)": 1.04, "CCSD(T)": 1.02}], "agreement": {"margin": 0.05, "all methods": {"on_each_member's_sign": {"agree": 7, "disagree": 0}, "on_each_pair's_order": {"agree": 21, "disagree": 0}}, "PBE0-D3(BJ) against ωB97M-V": {"on_each_member's_sign": {"agree": 7, "disagree": 0}, "on_each_pair's_order": {"agree": 21, "disagree": 0}, "mean_difference": 0.0614, "mean_absolute_difference_as_percent_of_the_mean_size": 4.6, "mean_absolute_difference_in_changes_between_members_as_percent_of_their_mean_size": 12.4}, "r²SCAN-D4 against ωB97M-V": {"on_each_member's_sign": {"agree": 7, "disagree": 0}, "on_each_pair's_order": {"agree": 21, "disagree": 0}, "mean_difference": -0.0243, "mean_absolute_difference_as_percent_of_the_mean_size": 6.7, "mean_absolute_difference_in_changes_between_members_as_percent_of_their_mean_size": 17.4}, "B2GP-PLYP-D3(BJ) against ωB97M-V": {"on_each_member's_sign": {"agree": 7, "disagree": 0}, "on_each_pair's_order": {"agree": 21, "disagree": 0}, "mean_difference": 0.00429, "mean_absolute_difference_as_percent_of_the_mean_size": 3.0, "mean_absolute_difference_in_changes_between_members_as_percent_of_their_mean_size": 7.8}, "CCSD(T) against ωB97M-V": {"on_each_member's_sign": {"agree": 7, "disagree": 0}, "on_each_pair's_order": {"agree": 21, "disagree": 0}, "mean_difference": -0.0386, "mean_absolute_difference_as_percent_of_the_mean_size": 2.4, "mean_absolute_difference_in_changes_between_members_as_percent_of_their_mean_size": 6.4}}}, {"quantity": "the threshold at 0 K of dissociative ionisation, in eV", "methods_and_checks": ["A threshold is the least energy that an electron has to bring for the parts at rest, with no barrier or resonance calculated, and a negative one means that the step gives out energy. Single points in PySCF, in a triple-zeta basis with diffuse functions (quadruple zeta for CCSD(T)), on ωB97X-D3(BJ) structures, with a shared spin–orbit shift and, unless the value is vertical, zero-point energy. A member may never have been made. Each ion has the lowest form that any start reached. Other isomers weren't searched for, and may lie lower. The check that follows covers only the members that are marked as within it. On 16 measured thresholds of dissociative ionisation (of halomethanes, three hydrides and three carbonyls), ωB97M-V is off by a mean of 0.25 eV (2.1%), which passes the limit of 3% that was set beforehand, as do its trends."], "members": [{"member": "e⁻ + BMeI2 → BI2⁺ + CH3 + 2 e⁻", "ωB97M-V": 11.22, "PBE0-D3(BJ)": 11.16, "r²SCAN-D4": 10.92, "B2GP-PLYP-D3(BJ)": 11.01, "CCSD(T)": 11.1}, {"member": "e⁻ + AlMeI2 → AlI2⁺ + CH3 + 2 e⁻", "ωB97M-V": 10.64, "PBE0-D3(BJ)": 10.54, "r²SCAN-D4": 10.42, "B2GP-PLYP-D3(BJ)": 10.43, "CCSD(T)": 10.56}, {"member": "e⁻ + GaMeI2 → GaI2⁺ + CH3 + 2 e⁻", "ωB97M-V": 10.4, "PBE0-D3(BJ)": 10.3, "r²SCAN-D4": 10.22, "B2GP-PLYP-D3(BJ)": 10.23, "CCSD(T)": 10.34}, {"member": "e⁻ + InMeI2 → InI2⁺ + CH3 + 2 e⁻", "ωB97M-V": 9.94, "PBE0-D3(BJ)": 9.81, "r²SCAN-D4": 9.73, "B2GP-PLYP-D3(BJ)": 9.75, "CCSD(T)": 9.89}, {"member": "e⁻ + SiMeI2 → SiI2⁺ + CH3 + 2 e⁻", "ωB97M-V": 10.8, "PBE0-D3(BJ)": 10.8, "r²SCAN-D4": 10.63, "B2GP-PLYP-D3(BJ)": 10.7, "CCSD(T)": 10.76}, {"member": "e⁻ + GeMeI2 → GeI2⁺ (rearranged) + CH3 + 2 e⁻", "note": "GeI2⁺ has 1 new I–I contact at a bonding distance (3.13 Å). So this value isn't comparable with an intact ion's.", "ωB97M-V": 10.33, "PBE0-D3(BJ)": 10.28, "r²SCAN-D4": 10.21, "B2GP-PLYP-D3(BJ)": 10.24, "CCSD(T)": 10.35}, {"member": "e⁻ + SnMeI2 → SnI2⁺ (rearranged) + CH3 + 2 e⁻", "note": "SnI2⁺ has 1 new I–I contact at a bonding distance (3.15 Å). So this value isn't comparable with an intact ion's.", "ωB97M-V": 9.88, "PBE0-D3(BJ)": 9.75, "r²SCAN-D4": 9.68, "B2GP-PLYP-D3(BJ)": 9.65, "CCSD(T)": 9.83}], "agreement": {"margin": 0.05, "all methods": {"on_each_member's_sign": {"agree": 7, "disagree": 0}, "on_each_pair's_order": {"agree": 19, "disagree": 0, "too_close_to_tell": 2}}, "PBE0-D3(BJ) against ωB97M-V": {"on_each_member's_sign": {"agree": 7, "disagree": 0}, "on_each_pair's_order": {"agree": 20, "disagree": 0, "too_close_to_tell": 1}, "mean_difference": -0.0814, "mean_absolute_difference_as_percent_of_the_mean_size": 0.8, "mean_absolute_difference_in_changes_between_members_as_percent_of_their_mean_size": 9.8}, "r²SCAN-D4 against ωB97M-V": {"on_each_member's_sign": {"agree": 7, "disagree": 0}, "on_each_pair's_order": {"agree": 19, "disagree": 0, "too_close_to_tell": 2}, "mean_difference": -0.2, "mean_absolute_difference_as_percent_of_the_mean_size": 1.9, "mean_absolute_difference_in_changes_between_members_as_percent_of_their_mean_size": 11.1}, "B2GP-PLYP-D3(BJ) against ωB97M-V": {"on_each_member's_sign": {"agree": 7, "disagree": 0}, "on_each_pair's_order": {"agree": 20, "disagree": 0, "too_close_to_tell": 1}, "mean_difference": -0.171, "mean_absolute_difference_as_percent_of_the_mean_size": 1.6, "mean_absolute_difference_in_changes_between_members_as_percent_of_their_mean_size": 11.2}, "CCSD(T) against ωB97M-V": {"on_each_member's_sign": {"agree": 7, "disagree": 0}, "on_each_pair's_order": {"agree": 20, "disagree": 0, "too_close_to_tell": 1}, "mean_difference": -0.0543, "mean_absolute_difference_as_percent_of_the_mean_size": 0.6, "mean_absolute_difference_in_changes_between_members_as_percent_of_their_mean_size": 8.4}}}, {"quantity": "the threshold at 0 K of dissociative attachment, with the electron on what remains, in eV", "methods_and_checks": ["A threshold is the least energy that an electron has to bring for the parts at rest, with no barrier or resonance calculated, and a negative one means that the step gives out energy. Single points in PySCF, in a triple-zeta basis with diffuse functions (quadruple zeta for CCSD(T)), on ωB97X-D3(BJ) structures, with a shared spin–orbit shift and, unless the value is vertical, zero-point energy. A member may never have been made. Each ion has the lowest form that any start reached. Other isomers weren't searched for, and may lie lower. Thresholds of attachment aren't checked against measurements."], "members": [{"member": "e⁻ + BMeI2 → BI2⁻ + CH3", "ωB97M-V": 2.52, "PBE0-D3(BJ)": 2.55, "r²SCAN-D4": 2.34, "B2GP-PLYP-D3(BJ)": 2.55, "CCSD(T)": 2.34}, {"member": "e⁻ + AlMeI2 → AlI2⁻ + CH3", "ωB97M-V": 0.73, "PBE0-D3(BJ)": 0.73, "r²SCAN-D4": 0.71, "B2GP-PLYP-D3(BJ)": 0.77, "CCSD(T)": 0.76}, {"member": "e⁻ + GaMeI2 → GaI2⁻ + CH3", "ωB97M-V": -0.24, "PBE0-D3(BJ)": -0.2, "r²SCAN-D4": -0.3, "B2GP-PLYP-D3(BJ)": -0.17, "CCSD(T)": -0.18}, {"member": "e⁻ + InMeI2 → InI2⁻ + CH3", "ωB97M-V": -0.74, "PBE0-D3(BJ)": -0.79, "r²SCAN-D4": -0.93, "B2GP-PLYP-D3(BJ)": -0.85, "CCSD(T)": -0.8}, {"member": "e⁻ + SiMeI2 → SiI2⁻ + CH3", "ωB97M-V": 0.33, "PBE0-D3(BJ)": 0.37, "r²SCAN-D4": 0.26, "B2GP-PLYP-D3(BJ)": 0.37, "CCSD(T)": 0.3}, {"member": "e⁻ + GeMeI2 → GeI2⁻ + CH3", "ωB97M-V": -0.48, "PBE0-D3(BJ)": -0.43, "r²SCAN-D4": -0.56, "B2GP-PLYP-D3(BJ)": -0.43, "CCSD(T)": -0.48}, {"member": "e⁻ + SnMeI2 → SnI2⁻ + CH3", "ωB97M-V": -0.8, "PBE0-D3(BJ)": -0.79, "r²SCAN-D4": -0.92, "B2GP-PLYP-D3(BJ)": -0.85, "CCSD(T)": -0.84}], "agreement": {"margin": 0.05, "all methods": {"on_each_member's_sign": {"agree": 7, "disagree": 0}, "on_each_pair's_order": {"agree": 20, "disagree": 0, "too_close_to_tell": 1}}, "PBE0-D3(BJ) against ωB97M-V": {"on_each_member's_sign": {"agree": 7, "disagree": 0}, "on_each_pair's_order": {"agree": 20, "disagree": 0, "too_close_to_tell": 1}, "mean_difference": 0.0171, "mean_absolute_difference_as_percent_of_the_mean_size": 3.8, "mean_absolute_difference_in_changes_between_members_as_percent_of_their_mean_size": 3.0}, "r²SCAN-D4 against ωB97M-V": {"on_each_member's_sign": {"agree": 7, "disagree": 0}, "on_each_pair's_order": {"agree": 20, "disagree": 0, "too_close_to_tell": 1}, "mean_difference": -0.103, "mean_absolute_difference_as_percent_of_the_mean_size": 12.3, "mean_absolute_difference_in_changes_between_members_as_percent_of_their_mean_size": 5.8}, "B2GP-PLYP-D3(BJ) against ωB97M-V": {"on_each_member's_sign": {"agree": 7, "disagree": 0}, "on_each_pair's_order": {"agree": 20, "disagree": 0, "too_close_to_tell": 1}, "mean_difference": 0.01, "mean_absolute_difference_as_percent_of_the_mean_size": 6.7, "mean_absolute_difference_in_changes_between_members_as_percent_of_their_mean_size": 5.5}, "CCSD(T) against ωB97M-V": {"on_each_member's_sign": {"agree": 7, "disagree": 0}, "on_each_pair's_order": {"agree": 20, "disagree": 0, "too_close_to_tell": 1}, "mean_difference": -0.0314, "mean_absolute_difference_as_percent_of_the_mean_size": 6.8, "mean_absolute_difference_in_changes_between_members_as_percent_of_their_mean_size": 6.9}}}]}